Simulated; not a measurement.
{"formula": "RbAcGeSe4", "space_group": "P2_1/m", "property": "Bader charges", "method": {"name": "r²SCAN+rVV10, with Bader's analysis of the density", "program": "our DFT code", "known_error": "In our tests on over 100 crystals, our DFT code's and VASP's mean charges of an element differed by 0.01 e in the median, and by about 0.3 e at most, in perchlorates, where our DFT code's match a calculation with all the electrons."}, "notes": ["Sites are numbered by element in the order of the structure's list, and are given only where an element's atoms differ by 0.05 e or more.", "A Bader charge is not an oxidation state: in a salt it's usually smaller, and in an alloy it also counts how the atoms share the space.", "Our own script averages the atoms' charges, and gives any maximum of the density on a bond between two like atoms of a non-metal or metalloid to those atoms.", "The values leave out spin–orbit coupling.", "The remaining notes are on the crystal's structure and ground state.", "The gap in r²SCAN+rVV10 is typically 20 to 30% too narrow, by our tests."], "structure": {"cell": {"a": 7.012, "b": 7.05, "c": 9.355, "beta": 108.11}, "sites": [["Rb", "2e", 0.2323, 0.25, 0.4344], ["Ac", "2e", 0.2636, 0.25, 0.9461], ["Ge", "2e", 0.7054, 0.25, 0.8088], ["Se", "2e", 0.8929, 0.25, 0.0684], ["Se", "2e", 0.9023, 0.25, 0.6496], ["Se", "4f", 0.4865, 0.5106, 0.7689]], "relaxed_in": "r²SCAN+rVV10", "starting_structure": "a calculated one from the Alexandria database"}, "values": {"mean_charges_e": {"Rb": 0.83, "Ac": 2.03, "Ge": 1.0, "Se": -0.97}, "charges_of_unlike_sites_e": {"Se1": -1.0, "Se2": -0.95, "Se3": -0.96}, "mean_basin_volumes_Å3": {"Rb": 29.0, "Ac": 25.6, "Ge": 14.8, "Se": 37.5}}, "ground_state": {"method": "r²SCAN+rVV10", "program": "our DFT code", "energy_above_hull_meV_per_atom": 0, "magnetic_order": "none"}, "run_times": {"this_property": ["Our DFT code, r²SCAN+rVV10 single point with Bader charges (14 atoms, 90 k-points): 32 s on 16 vCPUs (Intel Xeon)."]}}